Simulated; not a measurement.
{"formula": "Ba3MnNb2O9", "space_group": "P-3m1", "property": "surface energy and band edges", "of": {"face": "(0 1 -1 2)", "termination": "half a plane of O, with BaNbO at 0.54 Å beneath it as cut"}, "method": {"name": "r²SCAN+U (U = 1.7 eV on Mn) on a slab, with HSE06 for the band edges that are marked so", "program": "dft", "known_error": "Magnets with a gap are untested, and on ten faces of other crystals ionisation energies were on average 0.8 eV too low in r²SCAN and 0.4 eV off in HSE06, and up to 1.7 and 1.1 too low. No slab in those tests had a U."}, "notes": ["The slab was started in the crystal's magnetic order, and no other was tried at the face.", "The moments are sizes, for each element's outermost atoms, however deep those lie. Each is within a sphere whose radius is about 0.4 of its atom's shortest bond, so a change in that bond at the face changes the value by that alone.", "The cut leaves half of one plane on each side, and a face that ends in a whole plane can have very different values.", "The cut breaks 24.9 Ba–O (2.89 to 2.95 Å), 5.5 Nb–O (2.10 Å) and 2.8 Mn–O (2.18 Å) bonds per nm², for the two new faces together.", "With a U, the d or f electrons at a face may have several states, and no other was sought.", "The slab is bare and stoichiometric. A learned potential (PET-OMat) chose its cut and starting positions, from which r²SCAN+U relaxed it, with its middle held. A reconstruction may have been missed.", "The remaining notes are on the crystal's structure and ground state.", "In our tests on oxides of divalent Mn or Ni, the gap in r²SCAN with a U was mostly too narrow, by up to 1.8 eV.", "r²SCAN+U can choose the wrong magnetic order, or give one to a crystal that really has none."], "caution": "Some of these results are doubtful; see the notes after them.", "values": {"surface_energy_J_per_m2": 0.91, "ionisation_energy_eV": 4.4, "electron_affinity_eV": 2.36, "ionisation_energy_hse06_eV": 5.05, "electron_affinity_hse06_eV": 2.1, "gap_at_face_eV": 2.03, "tensile_surface_stress_averaged_over_directions_N_per_m": 0.7, "outer_atoms_move_out_from_slab_middle_A": {"O": 0.37}, "moment_within_spheres_of_topmost_atoms_μB": {"Mn": 4.13}, "their_moment_within_spheres_in_the_crystal_μB": {"Mn": 4.23}}, "structure": {"cell": {"a": 5.831, "c": 7.169}, "sites": [["Ba", "1a", 0, 0, 0], ["Ba", "2d", "1/3", "2/3", 0.3339], ["Mn", "1b", 0, 0, 0.5], ["Nb", "2d", "1/3", "2/3", 0.8252], ["O", "3e", 0.5, 0, 0], ["O", "6i", 0.1739, 0.8261, 0.6791]], "relaxed_in": "r²SCAN+U (U = 1.7 eV on Mn)", "starting_structure": "a measured one from the Crystallography Open Database", "slab": {"atoms": 90, "thickness_A": 17.5, "surface_cell": {"a": 5.83, "b": 12.38, "gamma": 90.0}}}, "ground_state": {"method": "r²SCAN+U", "program": "dft", "energy_above_hull_meV_per_atom": 0, "magnetic_order": "antiferromagnetic"}, "notes_on_the_results": {"notes": ["Relaxing moves O atoms by up to 1.5 Å, so the values are of a face that has rearranged, and may no longer end as it was cut."]}, "run_times": {"this_property": ["The learned potential PET-OMat, first guess at the structure, which DFT may not use (30 atoms): 8 s on 4 vCPUs (AMD EPYC).", "The learned potential PET-OMat, screening and relaxations of candidate slabs, 4 runs: from 86 s (at most 96 atoms, 1 face) to 7.3 min (at most 200 atoms, 4 faces) on 16 vCPUs (AMD EPYC), summing to 16 min.", "r²SCAN+U relaxation in a fixed cell, 6 runs (spin-polarised, cell with vacuum): from 92 s (60 atoms, 6 k-points, 7 steps) to 7.2 min (150 atoms, 4 k-points, 10 steps) on 16 vCPUs (AMD EPYC), summing to 20 min.", "r²SCAN+U single point, 14 runs (spin-polarised): from 19 s (30 atoms, 40 k-points) to 11 min (150 atoms, 6 k-points, cell with vacuum) on 16 vCPUs (AMD EPYC), summing to 33 min.", "r²SCAN+U single point (150 atoms, 30 k-points, spin-polarised, cell with vacuum): 28 min on 32 vCPUs (Intel Xeon).", "r²SCAN+U single point with band energies, 4 runs (spin-polarised): from 13 s (30 atoms, 18 k-points, bands at 1 k-point) to 22 min (150 atoms, 6 k-points, bands at 14 k-points, cell with vacuum) on 16 vCPUs (AMD EPYC), summing to 36 min.", "HSE06 single point with band energies (30 atoms, 18 k-points, bands at 7 k-points, spin-polarised): 94 s on 16 vCPUs (AMD EPYC).", "HSE06 single point (60 atoms, 3 k-points, spin-polarised, cell with vacuum): 31 min on 16 vCPUs (AMD EPYC).", "HSE06 single point (90 atoms, 4 k-points, spin-polarised, cell with vacuum): 6.1 h on 32 vCPUs (Intel Xeon).", "HSE06 single point, unfinished (60 atoms, 6 k-points, spin-polarised, cell with vacuum): 10 h on 16 vCPUs (AMD EPYC).", "Together these used 406 vCPU-hours.", "These runs were for 3 cuts of its faces together."]}}